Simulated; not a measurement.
{"molecule": "SbMe2(tBu)", "what": "The cross section and rate for the ionisation of (tert-butyl)dimethylantimony by electrons, with its polarisability, in the gas", "formula": "C6H15Sb", "ligands": {"Me": "methyl", "tBu": "tert-butyl"}, "about": "Each species is calculated as one molecule in vacuum, in its lowest form found. Molecules are chosen to fill series, and some have never been made.", "series": ["The ions of MMe2(tBu), in the gas", "The ions of Sb(tBu)X2, in the gas", "The ions of SbMe2X, in the gas"], "method": {"structure": "The lowest form found of the neutral, a singlet, from starts that the learned potential OrbMol-v2 proposed. It was relaxed in ωB97X-D3(BJ), in PySCF.", "cross_section": "The binary-encounter-Bethe (BEB) model of Kim and Rudd (Phys. Rev. A 50, 3954), a formula with no fitted constant, on the binding and kinetic energies of Hartree–Fock orbitals from PySCF 2.15.1. Those are in def2-TZVP. The level with the largest share (94%) of the orbital that ωB97X-D3(BJ)'s ion lacks is moved to ωB97M-V's vertical ionisation energy, as is any that lies above that, and the others keep Hartree–Fock's energies, which are often too deep. The rates depend strongly on those levels, so they're rougher than the peak. It's the total over all the ions that a collision gives, but leaves out excitation followed by autoionisation. Orbitals of like energies are listed together. Atoms beyond Ne have that basis uncontracted, and SBKJC core potentials, after Huo and Kim (Chem. Phys. Lett. 319, 576). Ionisation from those cores is left out.", "on_G₀W₀'s_levels": "The same sum, on ωB97X-D3(BJ)'s orbitals in that basis, with their binding energies from PySCF's G₀W₀ (density-fitted, by analytic continuation), and with no level moved. Each estimates a band of the photoelectron spectrum, without spin–orbit coupling, though beyond about 20 eV a real band often breaks up into satellites. Levels that DFT puts deeper than 40 eV only keep DFT's energies, and are marked so. A level's make-up is Löwdin's, in the free atoms' orbitals.", "dipole_and_polarisability": "ωB97M-V without its VV10 term, in PySCF, with all electrons in x2c-TZVPPall and diffuse functions. The polarisability is the electronic part alone, from the dipole in small static fields."}, "checks_against_measurements": ["On 13 measured peak cross sections of main-group molecules (etchants, CO2 and halides of Si, Ga, Ge and Sn), BEB on Hartree–Fock's levels is off by a mean of 1.54 Å² (20.6%), and it misses the limits that were set beforehand (20% in values, 50% in their differences, and 85% of those with the right sign). Its mean signed error is -9.8%, and its largest is 3.71 Å². Its differences between related molecules are 38% off, and 10 of the 11 that are clearly not zero have the right sign. On those 13, BEB on G₀W₀'s levels is off by 22.7%, and misses the limits too. On 7 more (alcohols, oxides of nitrogen and C2H2), which are too few to judge, the two are off by 12.5% and 20.6%, or 16.1% and 19.5% with a rough value for SiMe4.", "The rates, and the cross sections away from the peak, aren't checked.", "On 240 measured photoelectron bands up to 20 eV, of 50 small closed-shell molecules with no metal (matched in order), G₀W₀ is off by a mean of 0.24 eV (1.6%) and at most 1.0 eV, which passes the limit of 3% that was set beforehand. On 58 measured first bands of closed shells, many with heavy atoms, G₀W₀ is off by a mean of 0.15 eV (1.3%) and at most 0.5 eV, which passes the limit of 3% that was set beforehand. Radicals' aren't checked.", "On 16 measured polarisabilities (of hydrides, halides, three metallocenes and OsO4), ωB97M-V is off by a mean of 0.31 Å³ (3.6%), which passes the limit of 6% that was set beforehand, as do its trends. It had no case like this one, so this counts as unchecked."], "vertical_ionisation_energy_eV": {"ωB97M-V": 8.02, "PBE0-D3(BJ)": 7.9, "r²SCAN-D4": 7.86, "B2GP-PLYP-D3(BJ)": 7.99, "CCSD(T)": 8.07}, "Hartree–Fock_orbitals_[binding_eV,kinetic_eV,electrons]": [[8.3, 17.3, 2, "moved to the ionisation energy"], [10.1, 27.1, 2], [11.1, 25.6, 2], [12.8, 33.8, 4], [13.9, 28.6, 2], [14.5, 27.3, 4], [14.9, 25.7, 6], [15.5, 23.8, 2], [16.1, 21.4, 2], [16.3, 25.2, 4], [18.1, 22.0, 2], [20.6, 30.2, 2], [25.2, 34.0, 6], [25.8, 29.5, 2], [29.5, 33.7, 2], [305.3, 435.9, 12]], "BEB_cross_section_Å²": {"10 eV": 0.641, "12 eV": 1.61, "15 eV": 3.5, "20 eV": 8.33, "30 eV": 15.2, "50 eV": 20.5, "70 eV": 21.3, "100 eV": 20.4, "200 eV": 15.7, "500 eV": 9.04, "1000 eV": 5.43}, "its_peak": {"eV": 69, "Å²": 21.3}, "BEB_rate_coefficient_for_Maxwellian_electrons_m³_per_s": {"kT = 2 eV": {"value": 8.8e-16, "with_the_methods'_highest_and_lowest_ionisation_energies": [8.6e-16, 9.5e-16]}, "kT = 3 eV": {"value": 5.7e-15, "with_the_methods'_highest_and_lowest_ionisation_energies": [5.6e-15, 5.9e-15]}, "kT = 5 eV": {"value": 3.2e-14, "with_the_methods'_highest_and_lowest_ionisation_energies": [3.2e-14, 3.3e-14]}, "kT = 10 eV": {"value": 1.6e-13, "with_the_methods'_highest_and_lowest_ionisation_energies": [1.5e-13, 1.6e-13]}}, "on_G₀W₀'s_levels": {"G₀W₀_levels_[binding_eV,kinetic_eV,electrons,make-up]": [[8.2, 18.9, 2, "57% Sb 5p, 20% C 2p"], [9.6, 27.6, 2, "55% C 2p, 23% Sb 5p"], [10.5, 26.6, 2, "67% C 2p, 22% Sb 5p"], [11.8, 34.3, 4, "73% C 2p, 24% H 1s"], [13.1, 29.3, 2, "57% C 2p, 41% H 1s"], [13.5, 28.0, 4, "61% C 2p, 37% H 1s"], [13.9, 26.2, 6, "59% C 2p, 36% H 1s"], [14.5, 24.0, 2, "59% C 2p, 35% H 1s"], [15.0, 22.0, 2, "58% C 2p, 25% H 1s"], [15.1, 25.6, 4, "66% C 2p, 27% H 1s"], [16.5, 25.2, 2, "52% C 2p"], [18.3, 28.6, 2, "38% C 2p, 24% C 2s"], [22.1, 34.9, 6, "50% C 2s, 35% H 1s"], [22.5, 29.3, 2, "48% C 2s, 34% H 1s"], [25.2, 34.1, 2, "64% C 2s"], [279.4, 435.5, 12, "99% C 1s", "DFT's"]], "BEB_cross_section_Å²": {"10 eV": 0.575, "12 eV": 1.67, "15 eV": 4.22, "20 eV": 9.87, "30 eV": 17.5, "50 eV": 23.0, "70 eV": 23.7, "100 eV": 22.5, "200 eV": 17.3, "500 eV": 9.85, "1000 eV": 5.9}, "its_peak": {"eV": 66, "Å²": 23.7}, "BEB_rate_coefficient_for_Maxwellian_electrons_m³_per_s": {"kT = 2 eV": 9.2e-16, "kT = 3 eV": 6.3e-15, "kT = 5 eV": 3.7e-14, "kT = 10 eV": 1.8e-13}, "agreement": "Its first level, at 8.23 eV, is 2% above ωB97M-V's vertical ionisation energy without its spin–orbit shift. Its peak is 11% above that on Hartree–Fock's levels, and its rate at kT = 3 eV is 12% above theirs."}, "in_ωB97M-V": {"dipole_moment_D": 0.7, "mean_polarisability_Å³": 18.1}, "atoms_in_ωB97X-D3(BJ)_Å": "Sb 0.000 0.000 0.000; C -0.050 1.459 1.567; H 0.749 1.235 2.289; H 0.105 2.473 1.173; H -1.012 1.418 2.098; C 1.768 0.782 -0.923; H 1.768 1.882 -0.909; H 2.653 0.420 -0.380; H 1.838 0.434 -1.964; C -1.119 2.401 -1.613; C -1.448 0.938 -1.319; C -1.451 0.127 -2.619; C -2.813 0.830 -0.631; H -1.892 2.840 -2.272; H -1.088 3.009 -0.695; H -0.151 2.509 -2.126; H -2.203 0.525 -3.324; H -0.472 0.166 -3.126; H -1.694 -0.933 -2.437; H -2.842 1.408 0.307; H -3.068 -0.216 -0.392; H -3.610 1.225 -1.287", "run_times": ["ωB97X-D3(BJ) relaxations of a neutral species, with its vibrations, and its single points in four functionals and with spin–orbit coupling, and its ions at that structure, its Hartree–Fock orbitals and its dipole in small fields, in PySCF (22 atoms): 777 s on 8 vCPUs (AMD EPYC).", "ωB97X-D3(BJ) single points of a neutral and its cation, with the neutral's Hartree–Fock orbitals and G0W0 levels, in PySCF (22 atoms): 132 s on 8 vCPUs (AMD EPYC)."]}